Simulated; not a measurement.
{"formula": "K3MnPu2Se6", "space_group": "C2/m", "property": "magnetic ground state among collinear orders", "method": {"name": "r²SCAN+rVV10", "program": "dft", "known_error": "On compounds of Ce, Yb and the actinides in our tests, it told rightly whether a magnet has a net moment or is an antiferromagnet in 29 of 41, and gave moments to 30 of 43 that have no magnetic order."}, "notes": ["The moments are spins alone, and a site's is that within a sphere whose radius is about 0.4 of its atom's shortest bond.", "A label such as Se1 counts that element's sites, in the structure's order.", "The values with spin–orbit coupling rest on a further run, with no atom moved and the spins started along c. All the others leave it out. A small change in an actinide's spin doesn't show that the coupling matters little.", "The polarisation is averaged over about 0.1 eV.", "A partly filled 5f shell has several states in r²SCAN, and a calculation can end in one that is up to 0.1 eV per atom above the lowest, with another gap and another ranking of the magnetic orders.", "The moments on plutonium are the spins alone, without the orbital moment, which opposes the spin and is usually as large or larger. The real moments on plutonium, and their order, may be quite different, or they may vanish. With five 5f electrons plutonium's real moment is about 1 μB at most, and with six it is zero, so a larger spin here doesn't mean a larger real moment.", "Without a U, r²SCAN+rVV10 can turn an insulating sulfide or selenide with moments into a metal, as r²SCAN did GaV₄S₈ in our tests, though most such metals had no gap in HSE06 either.", "r²SCAN+rVV10 can give a metal moments that are too large, or that the real one lacks, and can choose the wrong order."], "caution": "Some of these results are doubtful; see the notes after them.", "structure": {"cell": {"a": 7.176, "b": 12.526, "c": 7.905, "beta": 108}, "sites": [["K", "2a", 0, 0, 0], ["K", "4g", 0, 0.3324, 0], ["Mn", "2d", 0, 0.5, 0.5], ["Pu", "4h", 0, 0.1664, 0.5], ["Se", "4i", 0.2414, 0, 0.7062], ["Se", "8j", 0.229, 0.3388, 0.702]], "relaxed_in": "r²SCAN+rVV10", "starting_structure": "a calculated one from the Alexandria database"}, "values": {"magnetic_order": "ferromagnetic", "kind_of_order_is_decided_in_this_method": false, "net_moment_μB_per_formula_unit": 14.0, "magnetisation_T": 0.48, "site_moments_μB": {"Mn": 4.46, "Pu": 4.56, "Se1": -0.05, "Se2": -0.07}, "spin_polarisation_at_fermi_level_percent": 100, "whole_band_gap_of_the_insulating_spin_eV": 2.75, "with_spin_orbit": {"sizes_of_spin_moments_μB": {"Mn": 4.47, "Pu": 4.36}, "net_spin_moment_μB_per_formula_unit": 13.72}, "without_it_on_the_same_k_points": {"sizes_of_spin_moments_μB": {"Mn": 4.46, "Pu": 4.56}, "net_spin_moment_μB_per_formula_unit": 14.0}, "list_of_orders": [{"order": "parallel spins", "energy_meV_per_magnetic_atom": 0}, {"order": "spins opposed in none of the Mn–Pu pairs at 4.15 Å, none at 4.18 Å and all at 7.88 Å", "energy_meV_per_magnetic_atom": 0.2}, {"order": "spins opposed in half of the Mn–Pu pairs at 4.15 Å, all at 4.18 Å and half at 7.88 Å", "energy_meV_per_magnetic_atom": 3.4}, {"order": "spins opposed in half of the Mn–Pu pairs at 4.15 Å, none at 4.18 Å and half at 7.88 Å", "energy_meV_per_magnetic_atom": 7.4}, {"order": "spins opposed in all of the Mn–Pu pairs at 4.15 Å, all at 4.18 Å and none at 7.88 Å", "energy_meV_per_magnetic_atom": 18.0}, {"order": "Mn opposed to Pu (spins opposed in all of the Mn–Pu pairs at 4.15 Å, all at 4.18 Å and all at 7.88 Å)", "energy_meV_per_magnetic_atom": 18.4}]}, "ground_state": {"method": "r²SCAN+rVV10", "program": "dft", "energy_above_hull_meV_per_atom": 27}, "notes_on_the_results": {"notes": ["By their coarse meshes of k-points, the list's energies can be several meV off.", "The magnetic order is undecided, since the lowest states are too close to rank with confidence. One of them has opposed spins and no net moment, and the values are for another.", "This is the lowest state found from 12 collinear starts. The list's distances and energies, per Mn or Pu atom, are from rougher runs with fewer k-points, on the structure relaxed from parallel spins. With the two compared states relaxed and with the full k-points, the best other state (spins opposed in half of the pairs at 4.15 Å, all at 4.18 Å and half at 7.88 Å) lies 0.2 meV per Mn or Pu atom higher. The list leaves out further states, from +18.3 up.", "It is a half-metal, with its gap in the minority spin. r²SCAN puts the filled 5f levels of plutonium too high and the empty ones too low, which can close a gap, and then makes its magnetic order and spin polarisation unreliable.", "Spin–orbit coupling takes the ground state's density of states at the Fermi level from 0.29 to 0.42 per eV per atom."]}}